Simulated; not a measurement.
{"formula": "Sr12Ga6Sn", "space_group": "Im-3", "property": "orbital make-up of the electronic states", "method": {"name": "r²SCAN, with Löwdin's projections of the states", "program": "our DFT code", "known_error": "In our tests on 61 crystals, our DFT code and VASP agreed within 0.05 eV on a centre and 1 point on a share nine times in ten, but another choice of orbitals often changes a share by 10 to 60% of itself, and typically moves a centre by 0.1 eV, or by 0.3 for an early metal's d and 0.7 for a metal's p."}, "notes": ["Our DFT code projects the states on free atoms' orbitals, made orthogonal by Löwdin's method, and our own script averages over energy, so counts and shares are approximate.", "A shell's centre is the mean energy of the middle 80% of its filled states, over all its element's atoms, and its marks are the means around their 10% and 90% points. Its count includes its share of the bonds, so a formally empty shell has one too.", "Energies are from the Fermi level, and states are counted down to −17 eV. A shell may have gaps between its marks, so its centre is a mean and needn't be a level. Weight in a distant band can pull a mark far out, and the centre too.", "Densities of states are of both spins, and are converged to about 5%, except beside narrow peaks and in dips. Those at the Fermi level are averaged over about 0.1 eV, so beside a steep edge they take in its tail.", "The rest of the states lies in shells that aren't named, such as most elements' outer s, or in no orbital, as between the atoms. Most metals' empty p shells aren't projected on, so their neighbours' counts and shares take in part of that weight.", "The empty d shell of Sr is projected on for the shares, and not for the counts.", "The d shell of Sr is wide enough to take in part of the neighbours' states, so its weight at the Fermi level can be too high.", "These states are calculated without spin–orbit coupling, which would split Sn 5p."], "caution": "The crystal's structure or ground state is in some doubt; see the notes after the results.", "values": {"filled_shells": {"Ga 4s": {"electrons_per_atom": 1.5, "centre_eV": -5.69, "lower_mark_eV": -7.2, "upper_mark_eV": -3.0}, "Ga 4p": {"electrons_per_atom": 3.0, "centre_eV": -1.13, "lower_mark_eV": -3.7, "upper_mark_eV": -0.2}, "Sn 5s": {"electrons_per_atom": 1.8, "centre_eV": -6.52, "lower_mark_eV": -6.6, "upper_mark_eV": -5.6}, "Sn 5p": {"electrons_per_atom": 4.3, "centre_eV": -1.15, "lower_mark_eV": -2.2, "upper_mark_eV": -0.5}}, "states_at_the_fermi_level_per_eV_per_atom": 0.76, "mean_states_per_eV_per_atom_in_ranges_from_the_fermi_level": {"−1.5 to 0 eV": 0.78, "−0.3 to 0 eV": 0.97, "0 to 0.3 eV": 0.39, "0 to 1.5 eV": 0.63}, "shares_at_the_fermi_level_percent": {"Sr 4d": 49, "Ga 4p": 44, "Sn 5p": 1, "Ga 4s": 1, "the rest": 4}, "states_at_the_fermi_level_per_eV_per_atom_of_its_element": {"Sr 4d": 0.59, "Ga 4s": 0.027, "Ga 4p": 1.06, "Sn 5s": 0.008, "Sn 5p": 0.19}}, "structure": {"cell": {"a": 11.163}, "sites": [["Sr", "24g", 0, 0.1856, 0.2969], ["Ga", "12e", 0.1125, 0, 0.5], ["Sn", "2a", 0, 0, 0]], "relaxed_in": "r²SCAN", "starting_structure": "a calculated one from the Alexandria database"}, "ground_state": {"method": "r²SCAN", "program": "our DFT code", "energy_above_hull_meV_per_atom": 79, "magnetic_order": "ferromagnetic"}, "notes_on_the_results": {"notes": ["Within 1.5 eV of the Fermi level the density of states, per eV and atom and averaged over about 0.1 eV, is highest (1.16) at +0.70 eV. It stays above half of that from +0.53 to +0.83 eV. Within 1.5 eV of the Fermi level it is lowest (0.31) at +0.15 eV.", "The remaining notes are on the crystal's structure and ground state.", "DFT often gives a metal weak moments that the real one lacks, so this one's may not be real."]}, "run_times": {"this_property": ["Our DFT code, r²SCAN single point with density of states, 2 runs (19 atoms, 5×5×5 k-mesh, 9×9×9 k-mesh for the density of states, spin-polarised): 1.8 to 1.9 min each on 16 vCPUs (Intel Xeon).", "Of these, the runs added for the analysis of the shells (methods run: r²SCAN) used 30 vCPU-minutes.", "Of these, the runs added for the analysis of the Fermi level (methods run: r²SCAN) used 29 vCPU-minutes.", "A calculation may also rest on runs that weren't added for it."]}}